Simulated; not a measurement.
{"formula": "Au4Br3Cl", "space_group": "Cmm2", "property": "spin–orbit splittings at the band edges", "method": {"name": "r²SCAN with spin–orbit coupling", "program": "dft", "known_error": "In our tests on 11 semiconductors with no atom heavier than tellurium, r²SCAN's split-off energies were typically 5% under the measured ones (in Carrier and Wei, arXiv:cond-mat/0403409), while its gaps are usually too narrow, and its spin splittings have had only one test against measurement (Sakano et al., arXiv:1205.3005)."}, "notes": ["The bands, and so the gap, were made self-consistent with spin–orbit coupling, with no atom moved.", "Coordinates of k are in the reciprocal axes of the conventional cell.", "The remaining notes are on the crystal's structure and ground state.", "In our tests on compounds of Rh, Ir, Pd, Pt or Au with oxygen or a halogen, the gap in r²SCAN+rVV10 was typically 30 to 50% narrower than HSE06's, which may itself be too wide."], "values": {"r²SCAN_gap_without_the_coupling_eV": 1.83, "r²SCAN_gap_with_the_coupling_eV": 1.77, "valence_top_at": "zone-boundary point k = (0, 1, 0.5)", "conduction_bottom_at": "Γ", "valence_spin_splitting_meV": 0, "valence_spin_splitting_coefficient_α_eV_Å": "under 0.05", "conduction_spin_splitting_meV": 0, "conduction_spin_splitting_coefficient_α_eV_Å": 0.13}, "structure": {"cell": {"a": 5.888, "b": 5.912, "c": 12.176}, "sites": [["Au", "4d", 0.2505, 0, 0], ["Au", "4e", 0, 0.2503, 0.4865], ["Br", "2a", 0, 0, 0.163], ["Br", "2a", 0, 0, 0.6481], ["Br", "2b", 0, 0.5, 0.8361], ["Cl", "2b", 0, 0.5, 0.3357]], "relaxed_in": "r²SCAN+rVV10", "starting_structure": "a calculated one from the Open Quantum Materials Database"}, "ground_state": {"method": "r²SCAN+rVV10", "program": "dft", "energy_above_hull_meV_per_atom": 12, "magnetic_order": "none"}, "notes_on_the_results": {"notes": ["Without the coupling, neither edge is a threefold level that lies clear of the other bands, so no split-off energy is given.", "Spins at the valence edge: the band's two branches lie within 1 meV of each other. Near the zone-boundary point k = (0, 1, 0.5) they have no splitting that is linear in k, or one with a coefficient under 0.05 eV Å. The fit gives about 0.029, which is too small to be resolved here.", "Spins at the conduction edge: the band's two branches lie within 1 meV of each other. Near Γ they part by 2αk, with a linear coefficient α of 0.13 eV Å along [0 1 0] and next to nothing across it. The spins keep mostly to one axis, along [1 0 0]. Their component along it makes up 92% of their squared length, with each direction of k weighted by its splitting squared. Rashba's pattern makes up 77% of the spins' squared length, with the same weights."]}, "run_times": {"this_property": ["r²SCAN single point, 2 runs (8 atoms): 12 s (50 k-points) and 32 s (196 k-points) on 4 vCPUs (Intel Xeon).", "r²SCAN single point with band energies, 2 runs (8 atoms, 50 k-points): 13 s (bands at 8 k-points) and 33 s (bands at 62 k-points) on 4 vCPUs (Intel Xeon).", "r²SCAN+SOC single point with band energies (8 atoms, 50 k-points, with a search for the band edges over many further k-points): 46 s on 16 vCPUs (Intel Xeon).", "Together these used 18 vCPU-minutes."]}}